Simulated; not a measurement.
{"formula": "YPd14Au", "space_group": "P4/mmm", "property": "orbital make-up of the electronic states", "method": {"name": "r²SCAN, with Löwdin's projections of the states", "program": "our DFT code", "known_error": "In our tests on 61 crystals, our DFT code and VASP agreed within 0.05 eV on a centre and 1 point on a share nine times in ten, but another choice of orbitals often changes a share by 10 to 60% of itself, and typically moves a centre by 0.1 eV, or by 0.3 for an early metal's d and 0.7 for a metal's p."}, "notes": ["Our DFT code projects the states on free atoms' orbitals, made orthogonal by Löwdin's method, and our own script averages over energy, so counts and shares are approximate.", "A shell's centre is the mean energy of the middle 80% of its filled states, over all its element's atoms, and its marks are the means around their 10% and 90% points. Its count includes its share of the bonds, so a formally empty shell has one too.", "Energies are from the Fermi level, and states are counted down to −12 eV, or −17 for Y 4d. A shell may have gaps between its marks, so its centre is a mean and needn't be a level. Weight in a distant band can pull a mark far out, and the centre too.", "Densities of states are of both spins, and are converged to about 5%, except beside narrow peaks and in dips. Those at the Fermi level are averaged over about 0.1 eV, so beside a steep edge they take in its tail.", "The rest of the states lies in shells that aren't named, such as most elements' outer s, or in no orbital, as between the atoms. Most metals' empty p shells aren't projected on, so their neighbours' counts and shares take in part of that weight.", "The d shell of Y is wide enough to take in part of the neighbours' states, so its weight in the filled states and at the Fermi level can be too high.", "These states are calculated without spin–orbit coupling, which would split Au 5d."], "structure": {"cell": {"a": 5.589, "c": 8.002}, "sites": [["Y", "1a", 0, 0, 0], ["Pd", "1b", 0, 0, 0.5], ["Pd", "1d", 0.5, 0.5, 0.5], ["Pd", "2e", 0, 0.5, 0.5], ["Pd", "2f", 0, 0.5, 0], ["Pd", "8r", 0.2513, 0.2513, 0.256], ["Au", "1c", 0.5, 0.5, 0]], "relaxed_in": "r²SCAN", "starting_structure": "a calculated one from the Alexandria database"}, "values": {"filled_shells": {"Y 4d": {"electrons_per_atom": 2.0, "centre_eV": -3.04, "lower_mark_eV": -4.8, "upper_mark_eV": -0.9}, "Pd 4d": {"electrons_per_atom": 9.3, "centre_eV": -2.39, "lower_mark_eV": -4.4, "upper_mark_eV": -0.5}, "Au 5d": {"electrons_per_atom": 9.7, "centre_eV": -4.07, "lower_mark_eV": -5.2, "upper_mark_eV": -1.4}}, "states_at_the_fermi_level_per_eV_per_atom": 1.31, "mean_states_per_eV_per_atom_in_ranges_from_the_fermi_level": {"−1.5 to 0 eV": 1.8, "−0.3 to 0 eV": 1.99, "0 to 0.3 eV": 0.76, "0 to 1.5 eV": 0.38}, "shares_at_the_fermi_level_percent": {"Pd 4d": 93, "Au 5d": 1, "the rest": 6}, "states_at_the_fermi_level_per_eV_per_atom_of_its_element": {"Y 4d": 0.1, "Pd 4d": 1.38, "Au 5d": 0.21}}, "ground_state": {"method": "r²SCAN", "program": "our DFT code", "energy_above_hull_meV_per_atom": 13, "magnetic_order": "none"}, "notes_on_the_results": {"notes": ["Within 1.5 eV of the Fermi level the density of states, per eV and atom and averaged over about 0.1 eV, is highest (2.21) at −0.25 eV. Within 1.5 eV of the Fermi level it is lowest (0.24) at the upper end of that range."]}, "run_times": {"this_property": ["Our DFT code, r²SCAN single point with density of states (16 atoms, 245 k-points, 1,152-point k-mesh for the density of states): 38 s on 16 vCPUs (AMD EPYC)."]}}